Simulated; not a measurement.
{"material": "Au(001) on MgO(001) (rock salt structure)", "family": "metal films on oxides and halides", "design": {"metal": "Au(001)", "substrate": "MgO(001)"}, "interface": "Au(001) on MgO(001) (rock salt structure)", "metal_structure": "fcc", "model": "A clean film on a clean face, at 0 K. It is strained to a common cell with at least six of its atoms to a layer, and never to a smaller one or a multiple of that, even where the two lattices match, so it usually meets the face at many different sites. The work of adhesion is the work to part them, or twice the metal's surface energy if that is less. The contact angle follows from it by the Young–Dupré equation.", "method": "r²SCAN+rVV10 with PAW at 450 eV, in the DFT code. The learned potential PET-MAD searched for the face's reconstruction and the film's placing, and DFT relaxed the lowest that it found, with the ceramic's lower half held and the film's outer layers rigid. There is no dipole correction. Each material's crystal and surface energy, and an insulator's band edges, were calculated once beforehand, and aren't among this design's timed runs.", "check_against_measurements": {"summary": "The work of adhesion was compared with published wetting, mostly read at second hand (Harding 1970, Ogino 1973, Li 1992, Gladkikh 2015, and others). Nearly all is of liquid drops, whose works were divided by 0.78, the median ratio of the liquids' measured tensions to the calculated surface energies. On 46 pairs, changes were 0.73 J/m² off, against 0.84 for predicting none, but changes of substrate alone were no better than predicting none, and Fe, Co and Ni on silica came out about 1 J/m² too low. So the least change is supported only for a change of metal. A single contact angle, fitted to all pairs, does better, at 0.60. Pairs that reacted in the laboratory were left out, though some are allowed here, such as Ti on MgO. The angle was not scored, and the height and the barrier are unchecked. Three pairs that were found later, on Y₂O₃ and BaTiO₃, were missed by 0.4 to 0.6 J/m², and leave those figures nearly as they are. Only 16 of the listed crystals were compared, so the rest are unchecked, as are films of Sb, Bi and compounds.", "properties": {"work of adhesion": {"bar": "missed, with an error in a change of 0.73 J/m² where at most 0.45 was allowed, and 73% of signs right where 80% were needed", "least_change_taken_as_resolved": "0.8 J/m²"}}, "failed": {"a work of adhesion's change between two substrates": "an error in a change of 0.68 J/m², against a bar of 0.45 and 0.60 for predicting no change"}}, "known_limit": "The work to part is the strained film's, while the metal's surface energy is the unstrained one. The contact angle, the cap on the work of adhesion and any interface energy therefore mix the two, and may be biased where the strain changes the film's area by over 5%, as it does in this cell. The size of that bias wasn't calculated.", "work_of_adhesion_J_per_m2": 0.79, "work_to_part_J_per_m2": 0.79, "work_to_part_before_sides_relax_J_per_m2": 0.82, "work_to_part_by_PET_MAD_J_per_m2": 0.44, "contact_angle_degrees": 116, "metal_surface_energy_J_per_m2": 1.39, "ceramic_surface_energy_mean_of_both_faces_J_per_m2": 1.26, "first_layer_above_highest_ceramic_atom_angstrom": 2.75, "first_layer_to_nearest_ceramic_atom": {"Au–O": {"least_angstrom": 2.64, "mean_angstrom": 3.03}, "Au–Mg": {"least_angstrom": 2.92, "mean_angstrom": 3.08}}, "in_the_top_angstrom_of_a_cell_of_the_bare_face": "1 O and 1 Mg", "area_angstrom2": 79.2, "film_principal_strains": [-0.0293, -0.0293], "angle_as_laid_between_film_shortest_in_plane_bond_and_face_shortest_repeat_degrees": 18.4, "k_mesh": [3, 3, 1], "electron_barrier_with_HSE06_edges_eV": 4.27, "ceramic_HSE06_gap_on_its_mesh_eV": 6.61, "barrier_range_over_the_middle_atoms_eV": 0.14, "barrier_definition": "The bulk's HSE06 conduction edge, lined up on the electrostatic potential at the slab's middle atoms, less the slab's r²SCAN+rVV10 Fermi level. The range is the span of those atoms' line-ups. That span is between single sites of a thin, relaxed slab, and isn't the mean's error. In 173 test designs the innermost atoms alone moved the mean by at most about 0.25 eV.", "bulk_HSE06_and_r2SCAN_edges_seconds_on_16_CPUs": 3, "structure_relaxed_by_PET_MAD": {"cell_angstrom": [[8.899, 0.0, 0.0], [0.0, 8.899, 0.0], [0.0, 0.0, 26.801]], "elements": ["O", "O", "O", "O", "O", "O", "O", "O", "O", "Mg", "Mg", "Mg", "Mg", "Mg", "Mg", "Mg", "Mg", "Mg", "O", "O", "O", "O", "O", "O", "O", "O", "O", "Mg", "Mg", "Mg", "Mg", "Mg", "Mg", "Mg", "Mg", "Mg", "O", "O", "O", "O", "O", "O", "O", "O", "O", "Mg", "Mg", "Mg", "Mg", "Mg", "Mg", "Mg", "Mg", "Mg", "O", "O", "O", "O", "O", "O", "O", "O", "O", "Mg", "Mg", "Mg", "Mg", "Mg", "Mg", "Mg", "Mg", "Mg", "Au", "Au", "Au", "Au", "Au", "Au", "Au", "Au", "Au", "Au", "Au", "Au", "Au", "Au", "Au", "Au", "Au", "Au", "Au", "Au", "Au", "Au", "Au", "Au", "Au", "Au", "Au", "Au", "Au", "Au", "Au", "Au", "Au", "Au", "Au", "Au", "Au", "Au", "Au", "Au"], "positions_angstrom": [[1.483, 1.483, 5.5], [1.483, 4.45, 5.5], [1.483, 7.416, 5.5], [4.45, 1.483, 5.5], [4.45, 4.45, 5.5], [4.45, 7.416, 5.5], [7.416, 1.483, 5.5], [7.416, 4.45, 5.5], [7.416, 7.416, 5.5], [0.0, 8.899, 5.54], [0.0, 2.966, 5.54], [0.0, 5.933, 5.54], [2.966, 8.899, 5.54], [2.966, 2.966, 5.54], [2.966, 5.933, 5.54], [5.933, 8.899, 5.54], [5.933, 2.966, 5.54], [5.933, 5.933, 5.54], [0.0, 0.0, 7.622], [0.0, 2.966, 7.622], [0.0, 5.933, 7.622], [2.966, 0.0, 7.622], [2.966, 2.966, 7.622], [2.966, 5.933, 7.622], [5.933, 0.0, 7.622], [5.933, 2.966, 7.622], [5.933, 5.933, 7.622], [1.483, 1.483, 7.622], [1.483, 4.45, 7.622], [1.483, 7.416, 7.622], [4.45, 1.483, 7.622], [4.45, 4.45, 7.622], [4.45, 7.416, 7.622], [7.416, 1.483, 7.622], [7.416, 4.45, 7.622], [7.416, 7.416, 7.622], [1.486, 1.483, 9.713], [1.487, 4.452, 9.715], [1.486, 7.414, 9.715], [4.45, 1.484, 9.713], [4.45, 4.452, 9.715], [4.449, 7.415, 9.715], [7.418, 1.483, 9.71], [7.418, 4.452, 9.713], [7.417, 7.415, 9.713], [0.001, -0.001, 9.738], [0.002, 2.967, 9.737], [0.002, 5.932, 9.74], [2.966, -0.0, 9.74], [2.968, 2.968, 9.74], [2.967, 5.934, 9.743], [5.933, 0.0, 9.738], [5.934, 2.968, 9.737], [5.933, 5.934, 9.74], [8.902, -0.0, 11.811], [8.903, 2.967, 11.81], [8.902, 5.932, 11.823], [2.968, 0.001, 11.823], [2.97, 2.968, 11.822], [2.969, 5.934, 11.839], [5.935, 0.001, 11.81], [5.936, 2.968, 11.809], [5.935, 5.935, 11.822], [1.481, 1.482, 11.858], [1.484, 4.444, 11.865], [1.479, 7.418, 11.866], [4.456, 1.486, 11.858], [4.458, 4.448, 11.865], [4.453, 7.422, 11.865], [7.418, 1.483, 11.85], [7.42, 4.446, 11.857], [7.416, 7.42, 11.858], [11.901, 5.958, 14.844], [9.222, 5.071, 14.873], [6.559, 4.174, 14.889], [12.79, 3.279, 14.874], [11.01, 8.636, 14.871], [8.341, 7.751, 14.888], [5.679, 6.851, 14.873], [10.11, 2.4, 14.889], [7.448, 10.412, 14.91], [13.688, 9.517, 14.888], [13.673, 5.071, 17.048], [11.012, 4.188, 17.047], [8.344, 3.297, 17.072], [5.665, 2.403, 17.073], [12.79, 7.732, 17.047], [10.129, 6.85, 17.047], [7.452, 5.961, 17.058], [11.901, 10.409, 17.058], [9.238, 9.518, 17.071], [6.559, 8.624, 17.072], [11.904, 5.963, 19.251], [9.234, 5.073, 19.251], [6.564, 4.183, 19.251], [12.794, 3.293, 19.251], [11.014, 8.633, 19.251], [8.344, 7.743, 19.251], [5.674, 6.853, 19.251], [10.124, 2.403, 19.251], [7.454, 10.412, 19.251], [13.684, 9.522, 19.251], [13.684, 5.073, 21.301], [11.014, 4.183, 21.301], [8.344, 3.293, 21.301], [5.674, 2.403, 21.301], [12.794, 7.743, 21.301], [10.124, 6.853, 21.301], [7.454, 5.963, 21.301], [11.904, 10.412, 21.301], [9.234, 9.522, 21.301], [6.564, 8.633, 21.301]]}, "structure_relaxed_by_DFT": {"cell_angstrom": [[8.899, 0.0, 0.0], [0.0, 8.899, 0.0], [0.0, 0.0, 26.801]], "elements": ["O", "O", "O", "O", "O", "O", "O", "O", "O", "Mg", "Mg", "Mg", "Mg", "Mg", "Mg", "Mg", "Mg", "Mg", "O", "O", "O", "O", "O", "O", "O", "O", "O", "Mg", "Mg", "Mg", "Mg", "Mg", "Mg", "Mg", "Mg", "Mg", "O", "O", "O", "O", "O", "O", "O", "O", "O", "Mg", "Mg", "Mg", "Mg", "Mg", "Mg", "Mg", "Mg", "Mg", "O", "O", "O", "O", "O", "O", "O", "O", "O", "Mg", "Mg", "Mg", "Mg", "Mg", "Mg", "Mg", "Mg", "Mg", "Au", "Au", "Au", "Au", "Au", "Au", "Au", "Au", "Au", "Au", "Au", "Au", "Au", "Au", "Au", "Au", "Au", "Au", "Au", "Au", "Au", "Au", "Au", "Au", "Au", "Au", "Au", "Au", "Au", "Au", "Au", "Au", "Au", "Au", "Au", "Au", "Au", "Au", "Au", "Au"], "positions_angstrom": [[1.483, 1.483, 5.5], [1.483, 4.45, 5.5], [1.483, 7.416, 5.5], [4.45, 1.483, 5.5], [4.45, 4.45, 5.5], [4.45, 7.416, 5.5], [7.416, 1.483, 5.5], [7.416, 4.45, 5.5], [7.416, 7.416, 5.5], [0.0, 8.899, 5.54], [0.0, 2.966, 5.54], [0.0, 5.933, 5.54], [2.966, 8.899, 5.54], [2.966, 2.966, 5.54], [2.966, 5.933, 5.54], [5.933, 8.899, 5.54], [5.933, 2.966, 5.54], [5.933, 5.933, 5.54], [0.0, 0.0, 7.622], [0.0, 2.966, 7.622], [0.0, 5.933, 7.622], [2.966, 0.0, 7.622], [2.966, 2.966, 7.622], [2.966, 5.933, 7.622], [5.933, 0.0, 7.622], [5.933, 2.966, 7.622], [5.933, 5.933, 7.622], [1.483, 1.483, 7.622], [1.483, 4.45, 7.622], [1.483, 7.416, 7.622], [4.45, 1.483, 7.622], [4.45, 4.45, 7.622], [4.45, 7.416, 7.622], [7.416, 1.483, 7.622], [7.416, 4.45, 7.622], [7.416, 7.416, 7.622], [1.486, 1.48, 9.733], [1.492, 4.452, 9.74], [1.485, 7.408, 9.741], [4.445, 1.485, 9.733], [4.448, 4.458, 9.74], [4.441, 7.415, 9.74], [7.416, 1.483, 9.726], [7.419, 4.454, 9.732], [7.414, 7.412, 9.733], [-0.004, -0.004, 9.726], [0.003, 2.963, 9.726], [0.0, 5.929, 9.727], [2.962, -0.0, 9.727], [2.97, 2.967, 9.727], [2.967, 5.933, 9.727], [5.929, 0.003, 9.726], [5.936, 2.97, 9.726], [5.933, 5.937, 9.727], [8.89, -0.011, 11.833], [8.909, 2.958, 11.83], [8.903, 5.921, 11.856], [2.954, -0.002, 11.857], [2.977, 2.969, 11.852], [2.967, 5.934, 11.901], [5.921, 0.008, 11.831], [5.94, 2.977, 11.829], [5.931, 5.945, 11.853], [1.477, 1.473, 11.838], [1.486, 4.429, 11.846], [1.463, 7.414, 11.848], [4.454, 1.496, 11.839], [4.47, 4.452, 11.846], [4.448, 7.436, 11.847], [7.414, 1.483, 11.829], [7.428, 4.444, 11.838], [7.404, 7.42, 11.839], [11.902, 5.958, 14.544], [9.181, 5.108, 14.626], [6.528, 4.137, 14.687], [12.761, 3.24, 14.634], [11.051, 8.68, 14.622], [8.376, 7.793, 14.676], [5.721, 6.817, 14.629], [10.078, 2.438, 14.679], [7.456, 10.417, 14.75], [13.736, 9.489, 14.682], [13.658, 5.073, 16.765], [11.011, 4.205, 16.763], [8.345, 3.313, 16.827], [5.653, 2.402, 16.829], [12.791, 7.719, 16.761], [10.144, 6.852, 16.759], [7.453, 5.964, 16.798], [11.902, 10.41, 16.798], [9.255, 9.52, 16.823], [6.563, 8.611, 16.826], [11.901, 5.96, 18.967], [9.231, 5.07, 18.967], [6.562, 4.181, 18.967], [12.791, 3.291, 18.967], [11.011, 8.63, 18.967], [8.341, 7.74, 18.967], [5.672, 6.85, 18.967], [10.121, 2.401, 18.967], [7.451, 10.41, 18.967], [13.681, 9.52, 18.967], [13.681, 5.07, 21.017], [11.011, 4.18, 21.017], [8.341, 3.291, 21.017], [5.672, 2.401, 21.017], [12.791, 7.74, 21.017], [10.121, 6.85, 21.017], [7.452, 5.96, 21.017], [11.901, 10.41, 21.017], [9.231, 9.52, 21.017], [6.562, 8.63, 21.017]]}, "run_times": ["search of a film's placings with PET-MAD (112 atoms): 43 s on 16 vCPUs (AMD EPYC).", "r²SCAN+rVV10 relaxation of a slab, 5 runs (40 to 112 atoms): 40 to 391 s each on 16 vCPUs (AMD EPYC, Intel Xeon).", "r²SCAN+rVV10 levels of a slab (112 atoms): 147 s on 16 vCPUs (AMD EPYC)."]}